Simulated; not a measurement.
{"formula": "Cu2NiO4", "space_group": "I4_1/a", "property": "phonon spectrum", "method": {"name": "harmonic phonons by finite displacements in r²SCAN+U", "program": "Our DFT code for the forces and phonopy 4.13 for the interpolation, with our own scripts for the force constants and sums", "known_error": "In our tests of r²SCAN, 11 of 136 crystals with a measured structure had an imaginary mode, and in 7 crystals whose lowest mode was at 20i to 73i cm⁻¹, VASP's lay within 9 cm⁻¹ of it."}, "notes": ["The force constants are from frozen waves at 4 distinct wavevectors, on a superlattice that is at least 10 Å across.", "The LO–TO splitting is from Born charges and ε∞ found by perturbation theory in our DFT code with PBEsol+U, on the crystal as relaxed in PBEsol+U, with a U of 6.2 eV on Ni, so the longitudinal modes and the highest frequency are less sure than the rest.", "The optical frequencies at Γ are without the shift of the longitudinal modes.", "The zone's boundary is listed only where a wave doubles the cell.", "The dispersion's lines are in the reciprocal axes of the conventional cell, and run from Γ up to the wave that doubles the primitive cell. A point with * is interpolated, which is least sure for the lowest branches, and can make a real mode imaginary. At ζ = 0 the longitudinal modes have their shift for that direction.", "A negative frequency is an imaginary one.", "Wavevectors q are in the reciprocal axes of the conventional cell.", "The remaining notes are on the crystal's structure and ground state.", "r²SCAN binds monovalent Cu in oxides too weakly against divalent Cu and the metal, by about 0.1 eV for each Cu atom in our test against measurement. So it makes Cu₂O unstable against CuO and Cu, though the real one is stable.", "In our tests on oxides of divalent Mn or Ni, the gap in r²SCAN with a U was mostly too narrow, by up to 1.8 eV.", "r²SCAN+U can choose the wrong magnetic order, or give one to a crystal that really has none."], "caution": "Some of these results are doubtful; see the notes after them.", "structure": {"origin_choice": 2, "cell": {"a": 5.286, "c": 9.634}, "sites": [["Cu", "8c", 0, 0, 0], ["Ni", "4b", 0, 0.25, 0.625], ["O", "16f", 0.1758, 0.0471, 0.8383]], "relaxed_in": "r²SCAN+U (U = 2.4 eV on Ni)", "starting_structure": "a calculated one from the Materials Project"}, "values": {"has_imaginary_modes": true, "most_imaginary_frequency_cm-1": -68, "most_imaginary_at": "q = (0, 0, 1)", "highest_frequency_cm-1": 689, "optical_frequencies_at_gamma_cm-1": [125, 132, 149, 149, 174, 175, 175, 203, 220, 220, 222, 237, 248, 274, 274, 324, 324, 369, 373, 401, 401, 423, 426, 480, 494, 494, 517, 574, 574, 574, 579, 597, 602, 602, 664, 664, 665, 671, 687], "highest_longitudinal_frequency_at_gamma_cm-1": 688, "frequencies_at_zone_boundary_cm-1": {"q = (0, 0, 1)": [-68, -68, 100, 100, 119, 119, 168, 168, 183, 183, 218, 218, 236, 236, 245, 245, 263, 263, 351, 351, 362, 362, 393, 393, 412, 412, 497, 497, 518, 518, 539, 539, 558, 558, 624, 624, 645, 645, 675, 675, 687, 687], "q = (1/2, 0, 1/2)": [88, 98, 111, 121, 128, 141, 157, 159, 176, 177, 190, 202, 225, 230, 238, 241, 254, 297, 334, 339, 360, 382, 386, 399, 410, 414, 460, 500, 517, 524, 526, 556, 583, 584, 604, 625, 634, 659, 662, 664, 677, 689], "q = (1/2, 1/2, 0)": [103, 103, 117, 117, 148, 148, 172, 172, 191, 191, 201, 201, 212, 212, 222, 222, 291, 291, 325, 325, 379, 379, 381, 381, 414, 414, 463, 463, 517, 517, 549, 549, 596, 596, 604, 604, 650, 650, 660, 660, 684, 684]}, "dispersion_cm-1": {"(ζ, 0, 0)": {"ζ = 0": [0, 0, 0, 125, 132, 149, 149, 174, 175, 180, 203, 220, 222, 226, 237, 248, 274, 278, 324, 324, 369, 373, 401, 405, 423, 426, 480, 494, 494, 517, 574, 574, 579, 583, 597, 602, 602, 664, 665, 671, 677, 687], "ζ = 1/2*": [70, 82, 112, 122, 127, 134, 159, 172, 179, 182, 192, 212, 221, 224, 233, 246, 266, 309, 311, 340, 356, 377, 391, 401, 408, 418, 472, 489, 506, 511, 547, 563, 577, 592, 602, 625, 627, 659, 660, 664, 683, 687], "ζ = 1": [-68, -68, 100, 100, 119, 119, 168, 168, 183, 183, 218, 218, 236, 236, 245, 245, 263, 263, 351, 351, 362, 362, 393, 393, 412, 412, 497, 497, 518, 518, 539, 539, 558, 558, 624, 624, 645, 645, 675, 675, 687, 687]}, "(ζ, ζ, 0)": {"ζ = 0": [0, 0, 0, 125, 132, 149, 149, 174, 175, 180, 203, 220, 222, 226, 237, 248, 274, 278, 324, 324, 369, 373, 401, 405, 423, 426, 480, 494, 494, 517, 574, 574, 579, 583, 597, 602, 602, 664, 665, 671, 677, 687], "ζ = 1/4*": [57, 84, 118, 121, 130, 147, 151, 159, 171, 185, 209, 210, 219, 224, 225, 254, 266, 300, 308, 337, 366, 388, 389, 395, 405, 424, 471, 482, 508, 512, 563, 565, 585, 591, 598, 608, 625, 655, 661, 675, 678, 685], "ζ = 1/2": [103, 103, 117, 117, 148, 148, 172, 172, 191, 191, 201, 201, 212, 212, 222, 222, 291, 291, 325, 325, 379, 379, 381, 381, 414, 414, 463, 463, 517, 517, 549, 549, 596, 596, 604, 604, 650, 650, 660, 660, 684, 684]}, "(0, 0, ζ)": {"ζ = 0": [0, 0, 0, 132, 137, 149, 149, 174, 175, 175, 203, 220, 220, 222, 237, 248, 274, 274, 324, 324, 369, 373, 401, 401, 423, 428, 480, 494, 494, 517, 574, 574, 574, 579, 597, 602, 602, 664, 664, 665, 687, 688], "ζ = 1/2*": [20, 20, 101, 103, 103, 126, 162, 170, 181, 181, 187, 222, 222, 228, 239, 258, 258, 287, 334, 347, 347, 383, 405, 405, 405, 412, 489, 494, 494, 531, 556, 556, 557, 571, 616, 616, 616, 670, 670, 670, 680, 688], "ζ = 1": [-68, -68, 100, 100, 119, 119, 168, 168, 183, 183, 218, 218, 236, 236, 245, 245, 263, 263, 351, 351, 362, 362, 393, 393, 412, 412, 497, 497, 518, 518, 539, 539, 558, 558, 624, 624, 645, 645, 675, 675, 687, 687]}}, "density_of_states": {"bin_width_cm-1": 40, "percent_of_modes": [0, 2, 6, 9, 9, 11, 4, 3, 5, 8, 6, 3, 6, 4, 7, 6, 9, 4], "percent_imaginary": 0.3}, "mean_frequency_cm-1": null, "zero_point_energy_meV_per_atom": null, "vibrational_entropy_J_per_K_mol_atoms": null, "isochoric_heat_capacity_J_per_K_mol_atoms": null}, "ground_state": {"method": "r²SCAN+U", "program": "our DFT code", "energy_above_hull_meV_per_atom": 76, "magnetic_order": "antiferromagnetic"}, "notes_on_the_results": {"notes": ["There are imaginary modes at 1 of the 4 wavevectors that were calculated. The lowest calculated mode is 68i cm⁻¹ at the zone-boundary point q = (0, 0, 1). It has 34% of its kinetic energy on Cu, 33% on Ni and 33% on O. So the crystal would distort at 0 K, unless zero-point motion prevents it. Heat can make such a structure stable, which harmonic phonons can't show.", "The sums over the modes don't count as values, since they need every mode to be real. With every imaginary mode, which is 0.3% of all, taken as a real one of the same size, the sums over the zone give a mean frequency of 374 cm⁻¹, a zero-point energy of 69.5 meV per atom, and at 298 K an entropy of 18.3 and a heat capacity of 18.7 J/(K·mol of atoms). The lowest gap in the spectrum runs from 428 to 460 cm⁻¹.", "The forces are those of its calculated antiferromagnetic order at 0 K."]}, "run_times": {"this_property": ["Our DFT code, r²SCAN+U single point, 56 runs (spin-polarised): from 39 s (14 atoms, 8×8×8 k-mesh) to 8.0 min (28 atoms, 256 k-points) on 16 vCPUs, summing to 3.6 h.", "Our DFT code, PBEsol+U single point, 3 runs (14 atoms, spin-polarised): from 13 s (75 k-points) to 27 s (300 k-points) on 4 vCPUs (AMD EPYC), summing to 67 s.", "Our DFT code, PBEsol+U relaxation (14 atoms, 128 k-points, spin-polarised, 6 steps): 15 s on 16 vCPUs (AMD EPYC).", "Our DFT code, PBEsol+U single point with band energies, 2 runs (14 atoms, 300 k-points, spin-polarised): 17 s (bands at 42 k-points) and 21 s (bands at 128 k-points) on 16 vCPUs (AMD EPYC).", "Our DFT code, PBEsol+U single point with band energies (14 atoms, 300 k-points, bands at 15 k-points, spin-polarised): 32 s on 4 vCPUs (AMD EPYC).", "Our DFT code, PBEsol+U DFPT permittivity and Born charges with their ground state (14 atoms, 6×6×6 k-mesh, 8×8×8 k-mesh for the field's response in a reduced basis, spin-polarised): 8.0 min on 16 vCPUs (Intel Xeon).", "phonopy, phonon spectrum and thermal properties from given force constants (14 atoms): 14 s on 4 vCPUs (Intel Xeon).", "phonopy, phonon density of states from given force constants (14 atoms): 6 s on 4 vCPUs (Intel Xeon).", "phonopy, phonon dispersion from given force constants (14 atoms): 2 s on 4 vCPUs (Intel Xeon).", "Together these used 60 vCPU-hours."]}}